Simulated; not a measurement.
{"title": "HCl turning NH₂ into NH₃, with H₂O as the proton's relay, on aminated monoclinic HfO₂(001), with 3.8 bridging NH₂ and 3.8 bridging OH per nm²", "sort": "an anion's removal by an acid", "process": "chemical etching, by neutral molecules or atoms in a vacuum, with no ions, light or solvent", "equation": "*Hf + *NH₂ + HCl(g) + H₂O(g) → *Hf–Cl + H₂O(g) + NH₃(g)", "notation": "A star marks an atom that is bound to the rest of the solid, a dot a dangling bond, and (g) one molecule or atom in the gas.", "surface": "aminated monoclinic HfO₂(001), with 3.8 bridging NH₂ and 3.8 bridging OH per nm².", "molecules": ["HCl, hydrogen chloride", "H₂O, water"], "series": [{"series": "A molecule parts over two of the surface's atoms (the proton's relay: H₂O; the surface: aminated monoclinic HfO₂(001), with 3.8 bridging NH₂ and 3.8 bridging OH per nm²; the atoms to which its halves are drawn: Hf and NH₂)", "what_changes": "the etchant", "here": "HCl"}, {"series": "A molecule parts over two of the surface's atoms (the etchant: HCl; the surface: aminated monoclinic HfO₂(001), with 3.8 bridging NH₂ and 3.8 bridging OH per nm²; the atoms to which its halves are drawn: Hf and NH₂)", "what_changes": "the proton's relay", "here": "H₂O"}, {"series": "A molecule parts over two of the surface's atoms (the etchant: HCl; the proton's relay: H₂O; the atoms to which its halves are drawn: a cation and NH₂)", "what_changes": "the surface and its site", "here": "aminated monoclinic HfO₂(001), with 3.8 bridging NH₂ and 3.8 bridging OH per nm²; Hf and NH₂"}], "method": {"slab": "The slab was cut from the bulk crystal, with 4 trilayers, of which the lowest is held. NH₃ was split on it, at places that were sought with the learned potential PET-MAD and ranked in r²SCAN+rVV10. Its back has the same ending, which is held too. For this record DFT relaxed all but the 40 held atoms of the slab's 128 (Hf₃₂N₈H₂₄O₆₄), in a periodic cell of 10.18 by 10.37 Å at 90° (1.06 nm²) that is 27.5 Å high.", "dft": "Plane-wave PAW DFT, with a cutoff of 540 eV (around which the plane waves fade out), the Γ point alone, Gaussian smearing of 0.01 eV and a dipole correction. Each gas is one molecule in a box, at the same cutoff. Structures were converged on r²SCAN+rVV10's own forces, to 0.03 eV/Å unless a doubt says otherwise, by our optimiser, in which a learned potential only chooses the next point. Each energy is then a single point with a search for lower electronic states, magnetic ones included. The values in HSE06-D3(BJ), rev-vdW-DF2, RPBE and ωB97M-V are such single points on r²SCAN+rVV10's structures, and not those methods' own minima or saddles. RPBE has no dispersion term, so can put a state that dispersion binds, as it does a large adsorbed molecule, far too high.", "search": "Paths were searched with the potential PET-MAD (PET-MAD-S 1.6, learned from r²SCAN without spin), with D3(BJ) added. From 3 choices of reacting atoms it relaxed 178 poses with the bonds half made, tried to climb from 29 of them to saddles, and drove the bonds from 16 other starts, and found 18 paths, repeats included. The choices were of these sorts: over two bonded atoms; over two atoms that aren't bonded. 6 of the lowest paths were then tried in DFT. The record gives one that runs downhill from the gas if there is one, and otherwise the lowest, preferring those without side reactions. Each saddle has a negative curvature in DFT, and was followed down on both sides. A lower path, or another reaction altogether, may exist. Any barrier between the gas and the path's start wasn't searched for in DFT. Beside those counts, a second search from 37 new starts, with another learned potential, offered DFT one further path. The lowest product was also sought by a second search, from new starts.", "zero_point_terms": "They are harmonic, from the vibrations of 16 atoms at and around the reacting bonds, with all the others held.", "warnings": "The optimiser's points go through the program's interface for dynamics, which can warn of a trajectory's energy whenever the search jumps to an unrelated structure. A real change of electronic state at a given structure shows against its single point, and is then listed as a doubt."}, "known_errors": ["This sort of step hasn't been checked against measurements. Where 17 saddles from the same search were set against experiments, mostly for small molecules on silicon and metals, r²SCAN+rVV10's energy from the gas was off by 0.38 eV on average (70% of their mean size), and too low in 16.", "In a random 44 steps with a whole barrier, a harder search from another seed moved that by a mean 0.04 eV (3%), and lowered no highest saddle by over 0.05 eV, but in two it found only a barrier 0.3 or 0.5 eV (5 or 48%) higher. Of eight with a partial or stray path, it lowered one by 1.05 eV (75% of those barriers' mean). Of 11 with no barrier, it gave a saddle in one. ", "Energies are electronic ones, extrapolated to no smearing, with no zero-point, thermal or entropy terms and no spin–orbit coupling. They hold for this slab and coverage, and the slab's size wasn't varied for this case."], "doubts": ["Some of these results are doubtful; see the notes after them."], "reacting_bonds": {"mechanism_searched": "The molecule's Cl goes to Hf. Its H goes to NH₂, which leaves as NH₃. The proton goes by way of H₂O, which takes it and gives up one of its own.", "site_and_mechanism": "over two bonded atoms", "bonds_to_form": ["Hf101–Cl129", "O131–H130", "N117–H132"], "bonds_to_break": ["Cl129–H130", "O131–H132"], "bonds_free_to_break_or_stay": ["N117–Hf98", "N117–Hf101"]}, "outcome": "One saddle was found on the path. The step's largest rise is from the path's end to the products apart.", "values": [{"quantity": "barrier", "definition": "The energy of the saddle less that of the adsorbed complex. The path itself starts 0.32 eV above the latter, and no barrier between those two was calculated.", "eV": {"r²SCAN+rVV10": 0.43, "HSE06-D3(BJ)": 0.44, "rev-vdW-DF2": 0.41, "RPBE": 0.4, "ωB97M-V": 0.56}, "agreement": "The slab's 4 methods with dispersion span 0.15 eV, or 35% of r²SCAN+rVV10's value.", "zero_point_term_to_add_eV": {"r²SCAN+rVV10": -0.03}}, {"quantity": "saddle's energy from the gas", "definition": "The energy of the saddle less that of the reactants apart. It's negative where the saddle lies below the gas's level.", "eV": {"r²SCAN+rVV10": -0.77, "HSE06-D3(BJ)": -0.68, "rev-vdW-DF2": -0.58, "RPBE": 0.29, "ωB97M-V": -0.59}, "agreement": "The slab's 4 methods with dispersion agree on the sign, and span 0.19 eV, or 25% of r²SCAN+rVV10's value. RPBE, without dispersion, has the opposite sign to r²SCAN+rVV10.", "zero_point_term_to_add_eV": {"r²SCAN+rVV10": 0.13}}, {"quantity": "reverse barrier", "definition": "The energy of the saddle less that of the path's end.", "eV": {"r²SCAN+rVV10": 1.08, "HSE06-D3(BJ)": 1.16, "rev-vdW-DF2": 1.04, "RPBE": 1.21, "ωB97M-V": 1.23}, "agreement": "The slab's 4 methods with dispersion span 0.19 eV, or 18% of r²SCAN+rVV10's value.", "zero_point_term_to_add_eV": {"r²SCAN+rVV10": -0.13}}, {"quantity": "largest rise", "definition": "Each method's own largest rise from one state to a later one, between the reactants and the products, among the states that it calculated. In r²SCAN+rVV10 it's from the path's end to the products apart. In r²SCAN+rVV10 its surface after the step lies 0.38 eV above the lowest product found, so a better way to the gas may need up to that much less.", "eV": {"r²SCAN+rVV10": 1.65, "HSE06-D3(BJ)": 1.55, "rev-vdW-DF2": 1.4, "RPBE": 0.4, "ωB97M-V": 1.64}, "agreement": "The slab's 4 methods with dispersion span 0.25 eV, or 15% of r²SCAN+rVV10's value.", "zero_point_term_to_add_eV": {"r²SCAN+rVV10": -0.22}}, {"quantity": "adsorption energy", "definition": "The energy of the adsorbed complex less that of the reactants apart. It's negative where the gas binds, before it reacts. Only places near the reacting sites were searched.", "eV": {"r²SCAN+rVV10": -1.2, "HSE06-D3(BJ)": -1.12, "rev-vdW-DF2": -1.0, "RPBE": -0.11, "ωB97M-V": -1.14}, "agreement": "The slab's 4 methods with dispersion agree on the sign, and span 0.20 eV, or 17% of r²SCAN+rVV10's value. RPBE, without dispersion, has the same sign as r²SCAN+rVV10.", "zero_point_term_to_add_eV": {"r²SCAN+rVV10": 0.16}}, {"quantity": "reaction energy", "definition": "The energy of the products apart less that of the reactants apart. It's negative where the step releases energy. The surface after was relaxed from this path's end, and may not be in its lowest form.", "eV": {"r²SCAN+rVV10": -0.2, "HSE06-D3(BJ)": -0.29, "rev-vdW-DF2": -0.22, "RPBE": -0.6, "ωB97M-V": -0.18}, "agreement": "The slab's 4 methods with dispersion agree on the sign, and span 0.11 eV, or 55% of r²SCAN+rVV10's value. RPBE, without dispersion, has the same sign as r²SCAN+rVV10.", "zero_point_term_to_add_eV": {"r²SCAN+rVV10": 0.04}}, {"quantity": "reaction energy to the lowest product found", "definition": "The same equation's energy, to the lowest product of a separate search over sites and conformers, which a learned potential proposed and DFT relaxed. No path to that product was calculated. This case's series take this value. Its route or site: over two bonded atoms. In it Hf98 is bonded to O115, O93, O106, O89, O83, O87 and Cl129; Hf101 is bonded to O114, O95, O89, O107, O88 and Cl129; Cl129 is bonded to Hf101 and Hf98.", "eV": {"r²SCAN+rVV10": -0.58, "HSE06-D3(BJ)": -0.63, "rev-vdW-DF2": -0.54, "RPBE": -0.59, "ωB97M-V": -0.57}, "agreement": "The slab's 4 methods with dispersion agree on the sign, and span 0.09 eV, or 16% of r²SCAN+rVV10's value. RPBE, without dispersion, has the same sign as r²SCAN+rVV10."}, {"quantity": "reaction energy before anything leaves", "definition": "The energy of the path's end less that of the reactants apart.", "eV": {"r²SCAN+rVV10": -1.85, "HSE06-D3(BJ)": -1.84, "rev-vdW-DF2": -1.62, "RPBE": -0.92, "ωB97M-V": -1.82}, "agreement": "The slab's 4 methods with dispersion agree on the sign, and span 0.23 eV, or 12% of r²SCAN+rVV10's value. RPBE, without dispersion, has the same sign as r²SCAN+rVV10.", "zero_point_term_to_add_eV": {"r²SCAN+rVV10": 0.26}}, {"quantity": "desorption energy of what leaves", "definition": "The energy of the products apart less that of the path's end. It includes the surface's relaxation afterwards, and no barrier to it was searched for. In r²SCAN+rVV10 its surface after the step lies 0.38 eV above the lowest product found, so a better way to the gas may need up to that much less.", "eV": {"r²SCAN+rVV10": 1.65, "HSE06-D3(BJ)": 1.55, "rev-vdW-DF2": 1.4, "RPBE": 0.33, "ωB97M-V": 1.64}, "agreement": "The slab's 4 methods with dispersion agree on the sign, and span 0.25 eV, or 15% of r²SCAN+rVV10's value. RPBE, without dispersion, has the same sign as r²SCAN+rVV10.", "zero_point_term_to_add_eV": {"r²SCAN+rVV10": -0.22}}], "rate_constants": {"about": "log₁₀ of rates in s⁻¹ over one saddle at one site, by harmonic transition-state theory. Each takes its method's energies, and r²SCAN+rVV10's quantum vibrations of the atoms that the zero-point terms cover, with those under 50 cm⁻¹ raised to that. The spread is that of the methods with dispersion. It isn't the whole error, since tunnelling, other paths, anharmonic motion and the other atoms' entropy are left out. None is given where a barrier is too low for the theory, or from a molecule that the method binds by under 3kT. They haven't been checked against measurements, and aren't rates of growth or etching.", "tables": [{"of": "From the adsorbed complex over the saddle. The molecule can desorb instead, so this doesn't rank gases by how readily they react. The products lie above this saddle, so the whole step can be far slower.", "rates": [{"celsius": 25, "log10_per_second": {"r²SCAN+rVV10": 5.5, "HSE06-D3(BJ)": 5.4, "rev-vdW-DF2": 5.9, "RPBE": null, "ωB97M-V": 3.5}, "spread_in_decades": 2.4}, {"celsius": 250, "log10_per_second": {"r²SCAN+rVV10": 8.5, "HSE06-D3(BJ)": 8.4, "rev-vdW-DF2": 8.7, "RPBE": null, "ωB97M-V": 7.3}, "spread_in_decades": 1.4}, {"celsius": 600, "log10_per_second": {"r²SCAN+rVV10": 10.0, "HSE06-D3(BJ)": 10.0, "rev-vdW-DF2": 10.1, "RPBE": null, "ωB97M-V": 9.3}, "spread_in_decades": 0.8}]}, {"of": "Backwards from the path's end over the saddle. The molecule can desorb instead, so this doesn't rank gases by how readily they react.", "rates": [{"celsius": 25, "log10_per_second": {"r²SCAN+rVV10": -4.0, "HSE06-D3(BJ)": -5.3, "rev-vdW-DF2": -3.2, "RPBE": -6.2, "ωB97M-V": -6.5}, "spread_in_decades": 3.3}, {"celsius": 250, "log10_per_second": {"r²SCAN+rVV10": 2.8, "HSE06-D3(BJ)": 2.0, "rev-vdW-DF2": 3.2, "RPBE": null, "ωB97M-V": 1.3}, "spread_in_decades": 1.9}, {"celsius": 600, "log10_per_second": {"r²SCAN+rVV10": 6.4, "HSE06-D3(BJ)": 5.9, "rev-vdW-DF2": 6.6, "RPBE": null, "ωB97M-V": 5.5}, "spread_in_decades": 1.1}]}]}, "states": {"about": "All of these are r²SCAN+rVV10's, unless a key names another method. An atom's number is its place in the cell, and a bonded neighbour is any atom within about 1.3 times the sum of the covalent radii, which at a saddle can be a mere contact. Energies count from the surface before the step, with any arriving gas far away. An imaginary wavenumber is from DFT's curvature along a direction that the optimiser's model gave, so its size is a lower limit. Stiff vibrations are the harmonic ones above 1300 cm⁻¹, of the atoms around the reacting bonds alone. A slab's gap and edges are those of the whole thin slab at its k-points, surface states and underside included, so they aren't the material's own. Where a molecule has no bound empty level, its LUMO is a state of its box. The dipole is the whole cell's, and is positive where its positive end is on top.", "in_order": [{"state": "the surface before the step", "is": "a minimum", "lengths_Å": {"N117–Hf98": 2.3, "N117–Hf101": 2.2}, "stiff_vibrations_per_cm": [1563, 3121, 3500, 3581], "bonded_neighbours_Å": {"Hf98": "O115 2.02, O93 2.05, O106 2.17, O89 2.20, O83 2.22, O87 2.27, N117 2.30", "Hf101": "O114 1.98, O89 2.05, O95 2.06, O107 2.14, O88 2.20, N117 2.20", "N117": "H121 1.01, H126 1.01, Hf101 2.20, Hf98 2.30"}, "bader_charges_e": {"Hf98": 2.7, "Hf101": 2.66, "N117": -1.33}, "gap_eV": {"r²SCAN+rVV10": 4.27, "HSE06-D3(BJ)": 5.37}, "band_edges_from_the_vacuum_eV": {"r²SCAN+rVV10": {"highest_filled": -6.02, "lowest_empty": -1.75}, "HSE06-D3(BJ)": {"highest_filled": -6.7, "lowest_empty": -1.33}}, "dipole_e_Å": -0.01}, {"state": "the first arriving gas", "is": "a molecule of HCl", "lengths_Å": {"Cl129–H130": 1.28}, "stiff_vibrations_per_cm": [2974], "bonded_neighbours_Å": {"Cl129": "H130 1.28", "H130": "Cl129 1.28"}, "bader_charges_e": {"Cl129": -0.29, "H130": 0.29}, "homo_lumo_gap_eV": {"r²SCAN+rVV10": 7.77, "HSE06-D3(BJ)": 8.29}}, {"state": "the second arriving gas", "is": "a molecule of H₂O", "lengths_Å": {"O131–H132": 0.96}, "stiff_vibrations_per_cm": [1642, 3811, 3913], "bonded_neighbours_Å": {"O131": "H132 0.96, H133 0.96", "H132": "O131 0.96"}, "bader_charges_e": {"O131": -1.13, "H132": 0.57}, "homo_lumo_gap_eV": {"r²SCAN+rVV10": 7.22, "HSE06-D3(BJ)": 7.97}}, {"state": "the adsorbed complex", "is": "a minimum off the path, the lowest that was found with the gas whole, which may lie at another site", "energy_eV": -1.2, "lengths_Å": {"O131–H130": 1.86, "Cl129–H130": 1.3, "O131–H132": 1.0, "O131–Hf104": 2.48, "H132–O113": 1.78}, "stiff_vibrations_per_cm": [1550, 1615, 2607, 3093, 3128, 3505, 3595, 3821], "bonded_neighbours_Å": {"Hf104": "O115 1.99, O96 2.08, O92 2.09, O108 2.15, O87 2.23, O131 2.48, N120 2.20", "O113": "Hf103 2.03, Hf100 2.06", "Cl129": "H130 1.30", "H130": "Cl129 1.30", "O131": "H133 0.96, H132 1.00, Hf104 2.48", "H132": "O131 1.00"}, "bader_charges_e": {"Hf104": 2.69, "O113": -1.32, "Cl129": -0.4, "H130": 0.37, "O131": -1.22, "H132": 0.64, "sum over the atoms from the gas": -0.01}, "gap_eV": {"r²SCAN+rVV10": 4.26, "HSE06-D3(BJ)": 5.36}, "dipole_e_Å": -0.05, "other_bonds_since_the_reactants": "Hf104–O131 formed"}, {"state": "the path's start", "is": "a minimum", "energy_eV": -0.89, "lengths_Å": {"Hf101–Cl129": 3.29, "O131–H130": 1.6, "N117–H132": 2.7, "Cl129–H130": 1.35, "O131–H132": 0.99, "N117–Hf98": 2.28, "N117–Hf101": 2.21}}, {"state": "the saddle", "is": "a saddle", "energy_eV": -0.77, "lengths_Å": {"Hf101–Cl129": 3.09, "O131–H130": 1.37, "N117–H132": 1.93, "Cl129–H130": 1.43, "O131–H132": 0.99, "N117–Hf98": 2.38, "N117–Hf101": 2.24}, "angles_deg": {"H130–Cl129–Hf101": 88, "N117–Hf101–Cl129": 81, "Cl129–H130–O131": 165, "H132–O131–H130": 91, "O131–H132–N117": 168, "Hf98–N117–H132": 147, "Hf101–N117–H132": 97}, "imaginary_wavenumber_per_cm": 56, "stiff_vibrations_per_cm": [1304, 1548, 1647, 3150, 3313, 3444, 3539, 3698], "bonded_neighbours_Å": {"Hf98": "O115 2.03, O93 2.04, O106 2.15, O89 2.19, O83 2.19, O87 2.27, N117 2.38", "Hf101": "O114 1.98, O95 2.06, O89 2.08, O107 2.15, O88 2.24, N117 2.24, Cl129 3.09", "N117": "H126 1.02, H121 1.02, Hf101 2.24, Hf98 2.38", "Cl129": "H130 1.43, Hf101 3.09", "H130": "Cl129 1.43", "O131": "H133 0.97, H132 0.99", "H132": "O131 0.99"}, "bader_charges_e": {"Hf98": 2.69, "Hf101": 2.67, "N117": -1.37, "Cl129": -0.57, "H130": 0.49, "O131": -1.15, "H132": 0.61}, "gap_eV": {"r²SCAN+rVV10": 4.26, "HSE06-D3(BJ)": 5.37}, "dipole_e_Å": -0.2}, {"state": "the path's end", "is": "a minimum", "energy_eV": -1.85, "lengths_Å": {"Hf101–Cl129": 2.65, "O131–H130": 0.97, "N117–H132": 1.03, "Cl129–H130": 2.35, "O131–H132": 1.92, "N117–Hf98": 3.12, "N117–Hf101": 2.39}, "bonded_neighbours_Å": {"Hf98": "O93 1.99, O115 2.01, O106 2.10, O83 2.13, O89 2.15, O87 2.21", "Hf101": "O114 1.99, O95 2.02, O89 2.13, O107 2.16, O88 2.32, N117 2.39, Cl129 2.65", "N117": "H126 1.02, H121 1.03, H132 1.03, Hf101 2.39", "Cl129": "Hf101 2.65", "H130": "O131 0.97", "O131": "H133 0.96, H130 0.97", "H132": "N117 1.03"}, "bader_charges_e": {"Hf98": 2.7, "Hf101": 2.68, "N117": -1.24, "Cl129": -0.74, "H130": 0.59, "O131": -1.17, "H132": 0.46}, "gap_eV": {"r²SCAN+rVV10": 4.13, "HSE06-D3(BJ)": 5.17}, "dipole_e_Å": -0.47}, {"state": "the surface after the step", "is": "a minimum", "lengths_Å": {"Hf101–Cl129": 2.53}, "stiff_vibrations_per_cm": [3614], "bonded_neighbours_Å": {"Hf98": "O115 1.99, O93 1.99, O106 2.10, O89 2.14, O83 2.16, O87 2.22", "Hf101": "O95 1.96, O114 1.97, O89 2.12, O107 2.15, O88 2.29, Cl129 2.53", "Cl129": "Hf101 2.53"}, "bader_charges_e": {"Hf98": 2.69, "Hf101": 2.64, "Cl129": -0.72}, "gap_eV": {"r²SCAN+rVV10": 4.12, "HSE06-D3(BJ)": 5.18}, "band_edges_from_the_vacuum_eV": {"r²SCAN+rVV10": {"highest_filled": -6.71, "lowest_empty": -2.59}, "HSE06-D3(BJ)": {"highest_filled": -7.36, "lowest_empty": -2.18}}, "dipole_e_Å": -0.49}, {"state": "the first leaving gas", "is": "a molecule of H₂O", "lengths_Å": {"O131–H130": 0.96}, "stiff_vibrations_per_cm": [1642, 3811, 3914], "bonded_neighbours_Å": {"H130": "O131 0.96", "O131": "H133 0.96, H130 0.96"}, "bader_charges_e": {"H130": 0.57, "O131": -1.14}, "homo_lumo_gap_eV": {"r²SCAN+rVV10": 7.22, "HSE06-D3(BJ)": 7.97}}, {"state": "the second leaving gas", "is": "a molecule of NH₃", "lengths_Å": {"N117–H132": 1.01}, "stiff_vibrations_per_cm": [1669, 1669, 3474, 3592, 3592], "bonded_neighbours_Å": {"N117": "H121 1.01, H132 1.01, H126 1.01", "H132": "N117 1.01"}, "bader_charges_e": {"N117": -1.05, "H132": 0.35}, "homo_lumo_gap_eV": {"r²SCAN+rVV10": 6.23, "HSE06-D3(BJ)": 6.76}}]}, "structures": {"about": "Positions in Å of the reacting groups and the atoms that hold them, with the vacuum along +z. The minima and saddles are r²SCAN+rVV10's. The slab is periodic in its plane, so two bonded atoms may be printed a cell apart.", "the path's start": "O83 5.99 8.64 14.03; O87 7.80 6.47 14.61; O88 7.80 11.65 14.62; O89 8.28 9.14 14.94; O93 4.96 7.00 15.75; O95 10.05 12.16 15.75; Hf98 6.76 7.94 15.99; Hf101 8.82 10.60 16.30; O106 5.60 9.64 16.65; O107 10.69 9.59 16.77; O114 7.32 11.58 17.12; O115 7.40 6.40 17.14; N117 8.00 9.00 17.58; H121 8.60 8.27 17.97; H126 7.48 9.36 18.37; Cl129 9.78 11.53 19.31; H130 10.14 10.26 19.53; O131 10.45 8.70 19.35; H132 10.58 8.87 18.38; H133 11.26 8.30 19.67", "the saddle": "O83 5.99 8.65 14.03; O87 7.79 6.47 14.61; O88 7.81 11.65 14.63; O89 8.28 9.15 14.96; O93 4.97 6.99 15.74; O95 10.05 12.17 15.74; Hf98 6.75 7.96 15.97; Hf101 8.84 10.61 16.32; O106 5.61 9.63 16.68; O107 10.72 9.62 16.66; O114 7.31 11.56 17.12; O115 7.42 6.44 17.14; N117 8.07 8.99 17.66; H121 8.38 8.05 17.89; H126 7.47 9.30 18.41; Cl129 9.90 11.68 19.02; H130 10.25 10.34 19.37; O131 10.32 8.97 19.50; H132 9.61 8.87 18.81; H133 11.13 8.67 19.05", "the path's end": "O83 5.99 8.63 13.97; O87 7.78 6.46 14.62; O88 7.82 11.67 14.65; O89 8.26 9.15 15.10; O93 4.94 6.96 15.68; O95 10.08 12.15 15.67; Hf98 6.68 7.92 15.86; Hf101 8.91 10.68 16.44; O106 5.72 9.58 16.72; O107 10.75 9.57 16.66; O114 7.27 11.57 17.13; O115 7.49 6.63 17.17; N117 8.34 9.16 18.19; H121 8.01 8.19 18.11; H126 7.69 9.66 18.79; Cl129 9.92 11.72 18.66; H130 10.83 9.81 19.68; O131 10.73 8.86 19.89; H132 9.21 9.07 18.73; H133 11.42 8.40 19.39"}, "notes_on_the_results": {"doubts": ["Another proposed path, which might be lower, came to nothing in DFT. It reacted in another way first.", "One of the potential's lowest adsorbed complexes reacted as DFT relaxed it, by this step or another, so there may be a way with no barrier.", "In the adsorbed complex, from which the barrier counts, the gas is bonded to Hf104 and not to the reacting site. It binds there by 1.20 eV in r²SCAN+rVV10, so much of that value may be its release, and not the reaction's own barrier."]}, "run_times": ["search for the step's paths with the learned potential PET-MAD and D3(BJ) (133 atoms): 6,373 s on 16 vCPUs (AMD EPYC).", "starts for a second search with the learned potential PET-MAD and D3(BJ) (133 atoms): 477 s on 8 vCPUs (AMD EPYC).", "searches for saddles and their ends with a learned potential, and not DFT (133 atoms): 62 s on one shared H100.", "single points on a second search's paths with the learned potential PET-MAD and D3(BJ) (133 atoms): 100 s on 4 vCPUs (AMD EPYC).", "r²SCAN+rVV10 relaxation, with the learned potential PET-MAD choosing the steps, 9 runs (126 to 133 atoms): 47 to 215 s each on 16 vCPUs (AMD EPYC, Intel Xeon).", "r²SCAN+rVV10 single point, with a search for lower electronic states, 12 runs (126 to 133 atoms): 75 to 245 s each on 16 vCPUs (AMD EPYC, Intel Xeon, Intel Xeon 6975P-C).", "r²SCAN+rVV10 relaxation of a molecule in the DFT code, with the learned potential PET-MAD choosing the steps, 5 runs (2 to 4 atoms): 9 to 38 s each on 8 vCPUs (AMD EPYC).", "r²SCAN+rVV10 single point of a molecule in the DFT code, with a search for lower electronic states, 5 runs (2 to 4 atoms): 13 to 35 s each on 8 vCPUs (AMD EPYC).", "r²SCAN+rVV10 search for saddles and their ends in the DFT code, with the learned potential PET-MAD choosing the steps (133 atoms): 1,985 s on 16 vCPUs (AMD EPYC).", "search for the lowest product with the learned potential PET-MAD and D3(BJ), 2 runs (130 to 133 atoms): 210 to 308 s each on 16 vCPUs (AMD EPYC, Intel Xeon).", "first guesses at the step's saddles with the learned potential PET-MAD and D3(BJ) (130 atoms): 314 s on 16 vCPUs (Intel Xeon).", "relaxations with a learned potential, and not DFT (126 atoms): 32 s on one shared H100.", "checks of the proposed structures with the learned potential PET-MAD and D3(BJ) (130 atoms): 43 s on 8 vCPUs (AMD EPYC).", "relaxations with the learned potential PET-MAD and D3(BJ) (126 atoms): 65 s on 8 vCPUs (AMD EPYC).", "rev-vdW-DF2 single point, with a search for lower electronic states, 2 runs (126 to 128 atoms): 40 to 61 s each on 16 vCPUs (AMD EPYC).", "RPBE single point, with a search for lower electronic states, 2 runs (126 to 128 atoms): 48 to 158 s each on 16 vCPUs (AMD EPYC, Intel Xeon).", "HSE06-D3(BJ) single point, with a search for lower electronic states, 2 runs (126 to 128 atoms): 19 to 27 s each on one H100.", "ωB97M-V single point, with a search for lower electronic states, 2 runs (126 to 128 atoms): 44 to 45 s each on one H100.", "rev-vdW-DF2 single point of a molecule in the DFT code, with a search for lower electronic states, 4 runs (2 to 4 atoms): 9 to 24 s each on 8 vCPUs (AMD EPYC).", "RPBE single point of a molecule in the DFT code, with a search for lower electronic states, 4 runs (2 to 4 atoms): 6 to 14 s each on 8 vCPUs (AMD EPYC).", "HSE06-D3(BJ) single point of a molecule in the DFT code, with a search for lower electronic states, 4 runs (2 to 4 atoms): 11 to 23 s each on 8 vCPUs (AMD EPYC).", "ωB97M-V single point of a molecule in the DFT code, with a search for lower electronic states, 4 runs (2 to 4 atoms): 30 to 69 s each on 8 vCPUs (AMD EPYC).", "rev-vdW-DF2 single points on 4 structures in the DFT code, with a search for lower electronic states (133 atoms): 316 s on 16 vCPUs (AMD EPYC).", "RPBE single points on 4 structures in the DFT code, with a search for lower electronic states (133 atoms): 205 s on 16 vCPUs (AMD EPYC).", "HSE06-D3(BJ) single points on 4 structures in the DFT code, with a search for lower electronic states (133 atoms): 64 s on one H200.", "ωB97M-V single points on 4 structures in the DFT code, with a search for lower electronic states (133 atoms): 174 s on one H200.", "r²SCAN+rVV10 force constants by finite differences in the DFT code, 5 runs (126 to 133 atoms): 411 to 1,473 s each on 16 vCPUs (AMD EPYC, Intel Xeon).", "r²SCAN+rVV10 force constants by finite differences in the DFT code, 4 runs (2 to 4 atoms): 27 to 89 s each on 8 vCPUs (AMD EPYC)."]}